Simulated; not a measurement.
{"formula": "CsVO2(SO4)", "space_group": "Pbcm", "property": "refractive index and optical absorption", "method": {"name": "r²SCAN by independent particles, moved to HSE06's gap, without excitons, local fields, phonons or spin–orbit coupling", "program": "dft", "known_error": "In our tests on 54 crystals with direct gaps over 1.2 eV, it missed the refractive index measured below the gap by 3% on average, while Abbe numbers were about a quarter too high, and absorption near the edge was often only half the measured."}, "notes": ["The onsets share the error of HSE06's gap. In our tests on 25 oxides of early transition metals to which it gave 2 to 4 eV, HSE06 missed the measured gap, mostly an edge of absorption, by 0.4 eV on average, and was usually too wide.", "Coordinates of k are in the reciprocal axes of the conventional cell.", "The remaining notes are on the crystal's structure and ground state.", "A measured crystal that otherwise matches it is reported with a distortion to a lower symmetry, which the calculated one lacks.", "In our tests on thirteen oxides of pentavalent V, the gap in r²SCAN was from 13% narrower than the measured one to 30% wider, and more often wider."], "structure": {"cell": {"a": 5.128, "b": 17.496, "c": 6.567}, "sites": [["Cs", "4d", 0.0369, 0.0892, 0.25], ["V", "4c", 0.5524, 0.25, 0], ["S", "4d", 0.4343, 0.9044, 0.25], ["O", "4c", 0.8606, 0.25, 0], ["O", "4d", 0.1533, 0.9128, 0.25], ["O", "4d", 0.421, 0.475, 0.25], ["O", "4d", 0.4325, 0.2279, 0.25], ["O", "8e", 0.4827, 0.1424, 0.5646]], "relaxed_in": "r²SCAN", "starting_structure": "a measured one from the Crystallography Open Database"}, "values": {"refractive_index_at_long_wavelengths": 1.8, "electronic_permittivity": 3.23, "refractive_index_at_589_nm": 1.85, "refractive_index_at_589_nm_by_polarisation": {"along a": 1.8, "along b": 1.79, "along c": 1.95}, "birefringence_at_long_wavelengths": 0.131, "birefringence_at_589_nm": 0.162, "abbe_number": 20, "onset_of_direct_absorption_at_1_per_μm_eV": 3.57, "onset_above_band_gap_eV": 0.22, "onset_of_direct_absorption_at_10_per_μm_eV": 3.97, "direct_absorption_at_589_nm_per_μm": 0, "efficiency_of_an_ideal_solar_cell_0.5_μm_thick_by_direct_absorption_percent": 0.9}, "ground_state": {"method": "r²SCAN", "program": "dft", "energy_above_hull_meV_per_atom": 0, "magnetic_order": "none"}, "notes_on_the_results": {"notes": ["Every transition is moved up by 1.24 eV, which makes the least direct gap 3.34 eV, as in HSE06. That is also its band gap.", "The transition across r²SCAN's least direct gap, at the zone-boundary point k = (0.5, 0, 0), is forbidden or nearly so: its Kane energy 2|p|²/m is under 0.01 eV. The first transition at that point whose mean Kane energy is 1 eV or more lies 0.98 eV higher.", "Some polarisation reaches 1 per μm at 3.54 eV, and at 4.75 eV all of them do, a spread of 1.21 eV. By axis, it is first reached at 4.75 eV along a, 3.54 eV along b and 3.74 eV along c.", "Up to 10 eV, the mean ε₂, smoothed by 0.1 eV, has 7 peaks, of which the lowest in energy and the most prominent are 3.0 at 4.3 eV, 1.5 at 5.1 eV, 1.9 at 5.9 eV and 2.8 at 7.2 eV.", "The remaining notes are on the crystal's structure and ground state.", "The crystal's relaxation began in space group Pbca with 72 atoms in the primitive cell, and ended within 0.03 Å of the higher symmetry of space group Pbcm."]}, "run_times": {"this_property": ["HSE06 single point with band energies (36 atoms, 18 k-points, bands at 6 k-points): 23 s on 32 vCPUs (AMD EPYC).", "r²SCAN single point with independent-particle optics (36 atoms, 40 k-points, 20-point k-mesh for the optics, 268 bands, k·p interpolation between the k-points): 77 s on 16 vCPUs (Intel Xeon).", "r²SCAN single point with independent-particle optics (36 atoms, 40 k-points, 1 k-point for the optics, 74 empty bands): 19 s on 16 vCPUs (AMD EPYC).", "Together these used 38 vCPU-minutes."]}}